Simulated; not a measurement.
{"formula": "Co(SO4)2", "space_group": "P1", "property": "orbital make-up of the electronic states", "method": {"name": "r²SCAN+U (U = 2.3 eV on Co), with Löwdin's projections of the states", "program": "our DFT code", "known_error": "In our tests on eleven compounds of Cr to Ni, VASP's U, which acts on other orbitals than our DFT code's, gave the d states 1 to 9 points more of the valence edge, in one made the lowest empty state another band's, and moved the d states' centre up by up to 0.4 eV and the anion's p down by up to 0.6 in the five where those were compared, while another choice of orbitals often changes a share by 10 to 60% of itself."}, "notes": ["Our DFT code projects the states on free atoms' orbitals, made orthogonal by Löwdin's method, and our own script averages over energy, so counts and shares are approximate.", "A shell's centre is the mean energy of the middle 80% of its filled states, over all its element's atoms, and its marks are the means around their 10% and 90% points. Its count includes its share of the bonds, so a formally empty shell has one too.", "What a shell has below the lowest energy that is counted, as in the 2s bands of N, O and F, is left out, so its count can be short.", "Energies are from the valence-band top, and states are counted down to −12 eV. A shell may have gaps between its marks, so its centre is a mean and needn't be a level. Weight in a distant band can pull a mark far out, and the centre too.", "The U lowers the filled states of the shell that it acts on and raises the empty ones, so these figures depend on its size.", "The shares of the highest filled and the lowest empty state are means over any states that are degenerate with them. Those within 0.3 eV can differ, since a flatter band nearby can outweigh that state.", "The rest of the states lies in shells that aren't named, such as most elements' outer s, or in no orbital, as between the atoms. Most metals' empty p shells aren't projected on, so their neighbours' counts and shares take in part of that weight.", "The remaining notes are on the crystal's structure and ground state.", "In our tests on oxides, the gap in r²SCAN with a U missed measured ones by 0.5 eV on average, and was about as often too wide as too narrow.", "r²SCAN+U can choose the wrong magnetic order, or give one to a crystal that really has none.", "With a U, an order of the d orbitals can distort a crystal far more than it really does."], "caution": "The crystal's structure or ground state is in some doubt; see the notes after the results.", "structure": {"cell": {"a": 8.086, "b": 8.327, "c": 8.793, "alpha": 93.5, "beta": 115.04, "gamma": 118.45}, "sites": [["Co", "1a", 0, 0, 0], ["Co", "1a", 0.0279, 0.5132, 0.5291], ["Co", "1a", 0.4261, 0.7069, 0.1353], ["S", "1a", 0.1956, 0.2997, 0.8107], ["S", "1a", 0.2231, 0.3987, 0.3166], ["S", "1a", 0.5078, 0.8801, 0.8409], ["S", "1a", 0.5097, 0.1258, 0.309], ["S", "1a", 0.9335, 0.8099, 0.3279], ["S", "1a", 0.9432, 0.6147, 0.8356], ["O", "1a", 0.0278, 0.6986, 0.3895], ["O", "1a", 0.0297, 0.9873, 0.471], ["O", "1a", 0.0351, 0.3179, 0.6613], ["O", "1a", 0.0668, 0.3862, 0.371], ["O", "1a", 0.0817, 0.2361, 0.145], ["O", "1a", 0.0843, 0.1084, 0.8245], ["O", "1a", 0.1657, 0.7066, 0.9912], ["O", "1a", 0.3091, 0.5835, 0.2763], ["O", "1a", 0.3108, 0.4478, 0.9809], ["O", "1a", 0.3215, 0.0837, 0.1422], ["O", "1a", 0.3511, 0.3248, 0.751], ["O", "1a", 0.3521, 0.689, 0.6982], ["O", "1a", 0.3955, 0.3888, 0.4488], ["O", "1a", 0.4247, 0.9992, 0.8299], ["O", "1a", 0.4628, 0.0982, 0.4552], ["O", "1a", 0.563, 0.8388, 0.0173], ["O", "1a", 0.5681, 0.9817, 0.299], ["O", "1a", 0.6959, 0.3197, 0.3541], ["O", "1a", 0.704, 0.7073, 0.2923], ["O", "1a", 0.7169, 0.9709, 0.8431], ["O", "1a", 0.7887, 0.4255, 0.8209], ["O", "1a", 0.8767, 0.7531, 0.8482], ["O", "1a", 0.9491, 0.8512, 0.1752], ["O", "1a", 0.9617, 0.6184, 0.6715]], "relaxed_in": "r²SCAN+U (U = 2.3 eV on Co)", "starting_structure": "a calculated one from the Alexandria database"}, "values": {"filled_shells": {"Co 3d": {"electrons_per_atom": 6.8, "centre_eV": -4.89, "lower_mark_eV": -7.9, "upper_mark_eV": -1.5}, "S 3p": {"electrons_per_atom": 1.2, "centre_eV": -6.2, "lower_mark_eV": -7.9, "upper_mark_eV": -3.1}, "O 2p": {"electrons_per_atom": 4.8, "centre_eV": -3.18, "lower_mark_eV": -7.6, "upper_mark_eV": -0.6}}, "shares_within_0.3_eV_of_the_valence_band_top_percent": {"O 2p": 94, "Co 3d": 4, "the rest": 1}, "shares_within_0.3_eV_of_the_conduction_band_bottom_percent": {"O 2p": 95, "Co 3d": 3, "S 3p": 1, "the rest": 1}, "shares_of_the_highest_filled_state_percent": {"O 2p": 96, "Co 3d": 3, "the rest": 1}, "shares_of_the_lowest_empty_state_percent": {"O 2p": 94, "Co 3d": 4, "S 3p": 1, "the rest": 1}, "other_spins_edge_below_the_valence_band_top_eV": 0.05, "other_spins_edge_above_the_conduction_band_bottom_eV": 0.82, "top_and_bottom_have_opposite_spins": false}, "ground_state": {"method": "r²SCAN+U", "program": "our DFT code", "energy_above_hull_meV_per_atom": 139, "magnetic_order": "ferrimagnetic", "kind_of_order_is_decided_in_this_method": false}, "notes_on_the_results": {"notes": ["The remaining notes are on the crystal's structure and ground state.", "The crystal's relaxation began in space group R3 with 33 atoms in the primitive cell, and didn't keep that symmetry.", "The electrons with a U may settle in several states, and this is the lowest that a search found in this cell."]}, "run_times": {"this_property": ["Our DFT code, r²SCAN+U single point with density of states (33 atoms, 100 k-points, 576-point k-mesh for the density of states, spin-polarised): 11 min on 16 vCPUs (AMD EPYC)."]}}